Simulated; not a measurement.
{"formula": "YTa7O19", "space_group": "P-6c2", "property": "spin–orbit splittings at the band edges", "method": {"name": "r²SCAN with spin–orbit coupling", "program": "dft", "known_error": "In our tests on 11 semiconductors with no atom heavier than tellurium, r²SCAN's split-off energies were typically 5% under the measured ones (in Carrier and Wei, arXiv:cond-mat/0403409), while its gaps are usually too narrow, and its spin splittings have had only one test against measurement (Sakano et al., arXiv:1205.3005)."}, "notes": ["The bands, and so the gap, were made self-consistent with spin–orbit coupling, with no atom moved.", "Coordinates of k are in the reciprocal axes of the conventional cell.", "The remaining notes are on the crystal's structure and ground state.", "In a wide-gap oxide of Ti, V, Nb, Ta, Mo or W, the gap in r²SCAN is typically 0 to 15% below the measured edge of absorption, by our tests.", "With spin–orbit coupling a gap in r²SCAN is usually too narrow, so it needn't be nearer the real one than the gap without."], "caution": "The crystal's structure or ground state is in some doubt; see the notes after the results.", "values": {"r²SCAN_gap_without_the_coupling_eV": 3.8, "r²SCAN_gap_with_the_coupling_eV": 3.62, "valence_top_at": "near k = (0, 0, 0.01)", "conduction_bottom_at": "K", "valence_spin_splitting_meV": 0, "valence_spin_splitting_coefficient_α_eV_Å": "under 0.05", "conduction_spin_splitting_meV": 110}, "structure": {"cell": {"a": 6.211, "c": 19.904}, "sites": [["Y", "2a", 0, 0, 0], ["Ta", "2c", "1/3", "2/3", 0], ["Ta", "12l", 0.0268, 0.3334, 0.1557], ["O", "4g", 0, 0, 0.1312], ["O", "4h", "1/3", "2/3", 0.1663], ["O", "6k", 0.0447, 0.29, 0.25], ["O", "12l", 0.0964, 0.378, 0.0559], ["O", "12l", 0.4205, 0.087, 0.6533]], "relaxed_in": "r²SCAN", "starting_structure": "a calculated one from the Materials Project"}, "ground_state": {"method": "r²SCAN", "program": "dft", "energy_above_hull_meV_per_atom": 0, "magnetic_order": "none"}, "notes_on_the_results": {"notes": ["Without the coupling, neither edge is a threefold level that lies clear of the other bands, so no split-off energy is given.", "Spins at the valence edge: the band's two branches lie within 1 meV of each other. Near Γ they have no splitting that is linear in k, or one with a coefficient under 0.05 eV Å.", "Spins at the conduction edge: the band's two branches lie 112 meV apart, with their spins along [0 0 1]. The edge is a valley away from the k-points at which time reversal makes them meet, so it has no Rashba coefficient. Of such points the band comes nearest to the edge at M, 75 meV higher, near which its branches part by 2αk, with α of 0.15 eV Å along [0 1 0], 0.10 along [0 0 1], and next to nothing at right angles to both.", "The remaining notes are on the crystal's structure and ground state.", "The ground state's band edges weren't searched for again with spin–orbit coupling, so its gap with that may be too wide."]}, "run_times": {"this_property": ["r²SCAN+SOC single point with band energies (54 atoms, 32 k-points, with a search for the band edges): 30 min on 16 vCPUs (AMD EPYC)."]}}